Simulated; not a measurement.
{"formula": "NaCa3IrO6", "space_group": "R-3c", "property": "effective masses", "method": {"name": "r²SCAN without spin–orbit coupling or phonons, as the bare bands' conductivity masses, averaged over each edge's carriers at 300 K", "program": "The DFT code and BoltzTraP2 26.3.1"}, "notes": ["A carrier's mass is the harmonic mean over directions.", "The distance to the next band is the least at one k-point, among the states within 0.1 eV of the edge.", "The masses are averaged over magnetic domains.", "Spin–orbit coupling on its heavy atoms can change the masses markedly.", "The moments are held in their order, which a real crystal may have lost at 300 K. Another order, even of nearly the same energy, can halve or double a heavy mass.", "The remaining notes are on the crystal's structure and ground state.", "The magnetic orders were compared without spin–orbit coupling, which is strong on Ir, and can change which is lowest.", "r²SCAN can choose the wrong magnetic order, or give one to a crystal that really has none."], "caution": "Some of these results are doubtful; see the notes after them.", "values": {"electron_mass_mₑ": 6.5, "electron_masses_by_direction_mₑ": {"in the ab plane": 5.8, "along c": 8.4}, "electron_density_of_states_mass_mₑ": 7.2, "effective_density_of_conduction_states_at_300_K_per_cm3": 4.8e+20, "distance_to_the_next_conduction_band_of_its_spin_eV": 0.0, "hole_mass_mₑ": 4.4, "hole_masses_by_direction_mₑ": {"in the ab plane": 3.5, "along c": 8.8}, "hole_density_of_states_mass_mₑ": 10, "effective_density_of_valence_states_at_300_K_per_cm3": 8.1e+20, "distance_to_the_next_valence_band_of_its_spin_eV": 0.0}, "structure": {"cell": {"a": 9.233, "c": 11.125}, "sites": [["Na", "6a", 0, 0, 0.25], ["Ca", "18e", 0.3552, 0, 0.25], ["Ir", "6b", 0, 0, 0], ["O", "36f", 0.0316, 0.1903, 0.3996]], "relaxed_in": "r²SCAN", "starting_structure": "a calculated one from the Materials Project"}, "ground_state": {"method": "r²SCAN", "program": "dft", "energy_above_hull_meV_per_atom": 0, "magnetic_order": "antiferromagnetic"}, "notes_on_the_results": {"notes": ["The gap of these bands, 0.28 eV, is well under HSE06's, 1.41, but HSE06 can overstate the gaps of such compounds, so either may be the nearer.", "The real crystal may be a metal, without these band edges.", "The magnetic cell is twice as large as the crystal's primitive cell. That folds the bands, so the next band can be the same one, brought from another wavevector.", "The remaining notes are on the crystal's structure and ground state.", "In its magnetic order, a distortion strains the crystal by up to 1.1% and shifts atoms by up to 0.05 Å, which is averaged out in the structure that is given.", "The ground state's band edges weren't searched for again with spin–orbit coupling, so its gap with that may be too wide.", "Without a U, the gap in r²SCAN of a compound with moments on an open d shell can be several times too narrow.", "By the formula's charges, its Ir has four 5d electrons, and in an octahedron spin–orbit coupling usually leaves such an ion with no moment (J = 0). So the real crystal may well have no moments on Ir, and no order of them. In our tests K₂OsBr₆ and Ba₂YIrO₆ kept their moments even with the coupling, though both are really non-magnetic (Warzanowski et al., doi:10.1103/PhysRevB.108.125120, 2023; and Hammerath et al., arXiv:1707.06027, 2017)."], "on_the_method": {"known_error": "We have no test on magnets or on bands as narrow as its electrons' and holes', whose masses depend strongly on the functional, and whose real carriers often hop as small polarons."}}, "run_times": {"this_property": ["r²SCAN single point with band energies, 7 runs (44 atoms, 250 k-points, spin-polarised): from 67 s (bands at 38 k-points) to 11 min (bands at 320 k-points) on 16 vCPUs, summing to 38 min.", "BoltzTraP2, band interpolation and Boltzmann transport (44 atoms, 16 bands, 730 irreducible k-points): 23 s on 4 vCPUs (AMD EPYC).", "Together these used 10 vCPU-hours."]}}